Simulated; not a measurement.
{"formula": "Sr2N2Cl", "space_group": "C2/c", "property": "effective masses", "method": {"name": "r²SCAN without spin–orbit coupling or phonons, as the bare bands' conductivity masses, averaged over each edge's carriers at 300 K", "program": "The DFT code and BoltzTraP2 26.3.1", "known_error": "We have no test on magnets or on bands as narrow as its holes', whose masses depend strongly on the functional, and whose real carriers often hop as small polarons."}, "notes": ["A carrier's mass is the harmonic mean over directions.", "The distance to the next band is the least at one k-point, among the states within 0.1 eV of the edge.", "The masses are averaged over magnetic domains.", "The moments are held in their order, which a real crystal may have lost at 300 K. Another order, even of nearly the same energy, can halve or double a heavy mass.", "The remaining notes are on the crystal's structure and ground state.", "r²SCAN can choose the wrong magnetic order, or give one to a crystal that really has none."], "caution": "Some of these results are doubtful; see the notes after them.", "structure": {"cell": {"a": 14.647, "b": 4.108, "c": 6.825, "beta": 102.7}, "sites": [["Sr", "8f", 0.1479, 0.2032, 0.1575], ["N", "8f", 0.222, 0.3587, 0.5273], ["Cl", "4e", 0, 0.7354, 0.25]], "relaxed_in": "r²SCAN", "starting_structure": "a calculated one from the Alexandria database"}, "values": {"electron_mass_mₑ": 0.84, "electron_masses_by_direction_mₑ": {"along b": 0.4, "at 6° from c": 1.1, "at 6° from the normal to the bc plane": 8.1}, "electron_density_of_states_mass_mₑ": 2.1, "effective_density_of_conduction_states_at_300_K_per_cm3": 7.5e+19, "distance_to_the_next_conduction_band_of_its_spin_eV": 0.06, "hole_mass_mₑ": 3.9, "hole_masses_by_direction_mₑ": {"along b": 1.9, "at 7° from the normal to the bc plane": 6.7, "at 7° from c": 13}, "hole_density_of_states_mass_mₑ": 6.5, "effective_density_of_valence_states_at_300_K_per_cm3": 4.2e+20, "distance_to_the_next_valence_band_of_its_spin_eV": 0.0}, "ground_state": {"method": "r²SCAN", "program": "dft", "energy_above_hull_meV_per_atom": 15, "magnetic_order": "antiferromagnetic"}, "notes_on_the_results": {"notes": ["The gap of these bands, 0.16 eV, is well under HSE06's, 1.00, so their edges may be other states than the real ones, or have other shapes.", "The magnetic cell is twice as large as the crystal's primitive cell. That folds the bands, so the next band can be the same one, brought from another wavevector.", "The remaining notes are on the crystal's structure and ground state.", "In its magnetic order, a distortion shifts atoms by up to 0.01 Å, which is averaged out in the structure that is given.", "In r²SCAN, a gap as narrow as this crystal's is often half the real one, or less."]}, "run_times": {"this_property": ["r²SCAN single point with band energies, 6 runs (20 atoms, 280 k-points, spin-polarised): from 60 s (bands at 2 k-points) to 3.8 min (bands at 74 k-points) on 16 vCPUs, summing to 16 min.", "BoltzTraP2, band interpolation and Boltzmann transport (20 atoms, 14 bands, 606 irreducible k-points): 8 s on 4 vCPUs (AMD EPYC).", "Together these used 4.3 vCPU-hours."]}}